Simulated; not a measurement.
{"subject": "A step of wet etching: the Si–O bond of Si(OSiH₃)₂(OH)–OSiH₃, attacked in water by H₃O⁺ (hydrolysis), with 3 further water molecules", "context": "The cluster is a free molecule that stands for one site of SiO₂, with no lattice to hold it. The etchant is met in acid baths. Clusters and etchants are crossed systematically, so this needn't be a workable etch, and one step's rate isn't a film's etch rate.", "cluster_smiles": "O[Si:1](O[SiH3])(O[SiH3])[O:2][SiH3]", "etchant_smiles": "[OH3+:3]", "numbered_atoms": "1 is the centre, 2 leaves it, and 3 or an atom like it attacks. Protons on N, O, S and halogens are free to move, so the names are of the starting forms.", "total_charge": 1, "method": {"search": "A learned potential (OrbMol-v2), with a correction for the solvent that we fitted to DFT, searched at random for the complexes, intermediates and saddles, with protons passing directly or by way of the other molecules. It kept only paths on which the named etchant breaks the named bond, though a water may bind the centre too, and which leave the cluster's other bonds whole. So an attack by another of the molecules, on another bond or on a capping group may be faster. Most of that search ran on a quicker network that we taught to copy the potential, which then refined the lowest. All structures are closed shells, so no path by way of radicals, or of the solid's own electrons and holes, was searched.", "structures_and_vibrations": "B3LYP-D4 in PySCF, in a C-PCM continuum of water with SMD's radii (but at least 2 Å for metals), then converged the lowest candidates, followed each saddle downhill to both its ends by relaxations in short steps, and gave the vibrations, by differences of its forces. Its basis is def2-SVP on H to F, and def2-TZVP on heavier atoms without the main groups' f functions, with diffuse functions on N, chalcogens and halogens. Every structure, vibration and energy here is from DFT or beyond. ", "energies": "Final energies are single points by PySCF, in the def2-TZVPD basis with density fitting, in SMD's continuum of water at 25 °C, with SMD18's radii for Br and I and at least 2 Å for each metal. Elements past Kr have def2's scalar-relativistic core potentials, and there is no other relativity, no spin–orbit coupling and no counterpoise correction. The second continuum is C-PCM, with 1.2 times the van der Waals radii (1.32 Å for H, and at least 2.4 Å for metals) and no surface tensions. The values in a vacuum are on the same structures. There most ions with two or more negative charges don't bind their last electrons, which only the basis holds in. CCSD(T) is a composite estimate of its basis limit in a vacuum, with ωB97M-V's solvation energy added: Hartree–Fock in quadruple zeta, MP2's correlation extrapolated from triple and quadruple zeta (both by PySCF), and Psi4's DLPNO-CCSD(T) less its local MP2 in triple zeta, with its normal cut-offs, but for a tight one on pairs and looser ones on triples. The bases are jun-cc-pV(n+d)Z for H, B to F and Al to Cl, cc-pwCVnZ for the d block, and aug-cc-pwCVnZ less its highest diffuse shell for the heavier p block, with core potentials from Cu on. The d block's outer cores and the heavier p block's d shells are correlated, and other cores are frozen. On 14 small reactions of ours, the local approximation was 0.014 eV (0.6% of their mean size) from canonical CCSD(T) on average, and at most 0.04 eV (3%), and bound every complex a little too weakly.", "charges_and_bond_orders": "Charges, Wiberg's bond orders (both in intrinsic atomic orbitals) and frontier levels are ωB97M-V's in SMD. Atoms are numbered by their lines in that point's own structure, and angles are in degrees.", "free_energies": "A free energy adds to each method's energy the zero-point and thermal terms of a rigid rotor and harmonic oscillator, with Grimme's free-rotor entropy for soft modes, at 1 mol/L. Each state is the lowest arrangement that was found for it, with no symmetry number or entropy of conformers, so values are for one bond. Changes of conformer and of hydrogen bonds, the moves of protons away from an intermediate's centre or within the reactants' and products' complexes, and a metal's uptake of water are all taken to be fast.", "barriers_and_rates": "The barrier is the largest rise in free energy along the path, from the separate reactants, their complex, or any intermediate that is reached before that rise's top. B3LYP-D4, with estimated thermal terms, judges which minima off the path are so reached. But where such a minimum seemed deep enough to raise the barrier, and its way in lay within about 30 kJ/mol of that top, ωB97M-V at 25 °C settles it for all methods. Every method's barrier is along the path that is lowest by ωB97M-V, which needn't be its own lowest. Rates are Eyring's, with no tunnelling or recrossing. The continuum is that of pure water at 25 °C at every temperature, which is a rough stand-in for a hot or concentrated bath, and its own entropy is counted in the energy. Bringing molecules together costs a gas's entropy here, so a barrier from the separate reactants probably grows too fast with temperature, by roughly 15 kJ/mol in 100 K, and these rates give no reliable activation energy."}, "known_errors": "These calculations missed their check against measurements, in every method. On 31 measured rates of molecules in water, ωB97M-V's barriers are 13 kJ/mol (17%) off on average, which is over a hundredfold in rate. It orders 49 of 53 clearly different pairs of molecules' rates rightly, but its differences are about as far off as the measured ones are large. Against 19 etch rates of Si, Ge and their compounds, each taken as one site's barrier, it's 27 kJ/mol (30%) off, and orders only 16 of 21 clear pairs rightly, so it doesn't predict selectivities. Its 22 activation energies are 30 kJ/mol (51%) too low on average. No molecule tested an oxidation, fluoride's attack on Si, or any bond of Si or Ge but Si–O, and nothing tested HfO₂, ZrO₂, a low-k film or any III–V compound but AlN. For Si–O bonds, ωB97M-V's barriers are 13 kJ/mol (19%) too high on average for four methylsiloxanes with H₃O⁺ and OH⁻, but 30 (30%) too low against six etch rates of silica. H₃O⁺ has to stay beside the bond, and one of its own few waters attacks, so its barrier is probably higher than in a bath. Water's own path also runs in such a bath, so a barrier above water's doesn't mean that this etchant slows the step. In our own tests, three new searches in place of the one, with an earlier and less thorough way of following them up, moved 102 barriers by 4 kJ/mol (6%) on average, 13 of them by over 10, and by at most 26. Converging and vibrating the structures again in a triple-zeta basis on every atom moved 21 smaller cases' barriers by 1.2 kJ/mol (1.4%) on average, and by at most 4. The forces leave out the grid's response. Adding it, on a finer grid, moved 34 structures' free energies by 0.3 kJ/mol on average (0.4% of a typical barrier), and by at most 3.", "separate_reactants": {"about": "The zero of every level is the cluster alone at 1 mol/L, and the etchant together with its waters at 1 mol/L, each in the continuum.", "cluster": {"centre": "Si2", "centre's_charge": 1.96, "centre's_neighbours": [{"atoms": "Si2–O7", "group": "O(Si), which leaves", "length_ang": 1.622, "bond_order": 0.72, "charge": -1.02, "hydrogen_bonds_accepted": 0}, {"atoms": "Si2–O1", "group": "OH", "length_ang": 1.63, "bond_order": 0.76, "charge": -0.91, "hydrogen_bonds_accepted": 0, "angle_from_the_leaving_atom": 111}, {"atoms": "Si2–O3", "group": "O(Si)", "length_ang": 1.622, "bond_order": 0.72, "charge": -1.02, "hydrogen_bonds_accepted": 0, "angle_from_the_leaving_atom": 109}, {"atoms": "Si2–O5", "group": "O(Si)", "length_ang": 1.616, "bond_order": 0.73, "charge": -1.02, "hydrogen_bonds_accepted": 0, "angle_from_the_leaving_atom": 110}], "highest_filled_eV": -11.045, "lowest_empty_eV": 0.694}, "etchant_with_its_waters": {"molecules": "H₃O⁺ + 3 H₂O", "highest_filled_eV": -12.24, "imaginary_modes_counted_as_real_per_cm": ["30i"]}}, "mechanism": "associative: the centre takes a new group, and the bond breaks afterwards", "lowest_path_found": [{"point": "the reactants' complex", "molecules": "Si₄H₁₀O₄ + H₃O⁺ + 3 H₂O", "energy_without_thermal_terms_by_ωB97M-V_kJ_per_mol": -36.9, "centre": "Si2", "centre's_charge": 1.94, "centre's_neighbours": [{"atoms": "Si2–O7", "group": "O(Si), which leaves", "length_ang": 1.64, "bond_order": 0.69, "charge": -1.01, "hydrogen_bonds_accepted": 1}, {"atoms": "Si2–O1", "group": "OH", "length_ang": 1.613, "bond_order": 0.81, "charge": -0.91, "hydrogen_bonds_accepted": 0, "angle_from_the_leaving_atom": 112}, {"atoms": "Si2–O3", "group": "O(Si)", "length_ang": 1.637, "bond_order": 0.7, "charge": -1.0, "hydrogen_bonds_accepted": 1, "angle_from_the_leaving_atom": 107}, {"atoms": "Si2–O5", "group": "O(Si)", "length_ang": 1.612, "bond_order": 0.74, "charge": -1.01, "hydrogen_bonds_accepted": 0, "angle_from_the_leaving_atom": 109}], "imaginary_modes_counted_as_real_per_cm": ["21i"]}, {"point": "saddle 1", "what": "Between the two ends of its descents, Si2–O11 forms.", "unstable_mode_per_cm": "98i", "that_mode_mostly_changes": ["Si2–O11"], "free_energy_at_25_C_kJ_per_mol": {"ωB97M-V": 85.3, "PBE0-D3(BJ)": 90.5, "r²SCAN-D4": 85.0, "LC-ωPBE-D3(BJ)": 90.6, "CCSD(T)": 93.0, "ωB97M-V in C-PCM": 93.5}, "energy_without_thermal_terms_by_ωB97M-V_kJ_per_mol": 8.5, "centre": "Si2", "centre's_charge": 1.9, "centre's_neighbours": [{"atoms": "Si2–O7", "group": "O(Si), which leaves", "length_ang": 1.672, "bond_order": 0.65, "charge": -1.03, "hydrogen_bonds_accepted": 0}, {"atoms": "Si2–O1", "group": "OH", "length_ang": 1.676, "bond_order": 0.67, "charge": -0.83, "hydrogen_bonds_accepted": 1, "angle_from_the_leaving_atom": 98}, {"atoms": "Si2–O3", "group": "O(Si)", "length_ang": 1.634, "bond_order": 0.71, "charge": -1.01, "hydrogen_bonds_accepted": 0, "angle_from_the_leaving_atom": 101}, {"atoms": "Si2–O5", "group": "O(Si)", "length_ang": 1.628, "bond_order": 0.73, "charge": -1.01, "hydrogen_bonds_accepted": 0, "angle_from_the_leaving_atom": 100}, {"atoms": "Si2–O11", "group": "OH₂", "length_ang": 2.25, "bond_order": 0.22, "charge": -0.73, "hydrogen_bonds_accepted": 0, "angle_from_the_leaving_atom": 178}], "other_imaginary_modes_counted_as_real_per_cm": ["73i"]}, {"point": "intermediate 1", "what": "an adduct", "molecules": "Si₄H₁₂O₅ + H₃O⁺ + 2 H₂O", "free_energy_at_25_C_kJ_per_mol": {"ωB97M-V": 83.9, "PBE0-D3(BJ)": 86.6, "r²SCAN-D4": 81.2, "LC-ωPBE-D3(BJ)": 86.5, "CCSD(T)": 91.7, "ωB97M-V in C-PCM": 95.2}, "energy_without_thermal_terms_by_ωB97M-V_kJ_per_mol": 4.0, "centre": "Si2", "centre's_charge": 1.88, "centre's_neighbours": [{"atoms": "Si2–O7", "group": "O(Si), which leaves", "length_ang": 1.707, "bond_order": 0.61, "charge": -1.03, "hydrogen_bonds_accepted": 0}, {"atoms": "Si2–O1", "group": "OH", "length_ang": 1.694, "bond_order": 0.65, "charge": -0.82, "hydrogen_bonds_accepted": 1, "angle_from_the_leaving_atom": 93}, {"atoms": "Si2–O3", "group": "O(Si)", "length_ang": 1.65, "bond_order": 0.69, "charge": -1.02, "hydrogen_bonds_accepted": 0, "angle_from_the_leaving_atom": 96}, {"atoms": "Si2–O5", "group": "O(Si)", "length_ang": 1.646, "bond_order": 0.69, "charge": -1.01, "hydrogen_bonds_accepted": 0, "angle_from_the_leaving_atom": 96}, {"atoms": "Si2–O11", "group": "OH₂", "length_ang": 1.967, "bond_order": 0.36, "charge": -0.7, "hydrogen_bonds_accepted": 0, "angle_from_the_leaving_atom": 177}]}, {"point": "saddle 2", "what": "Between the two ends of its descents, H25 moves from O9 to O7.", "unstable_mode_per_cm": "479i", "that_mode_mostly_changes": ["O9–H25", "O7–H25"], "free_energy_at_25_C_kJ_per_mol": {"ωB97M-V": 83.6, "PBE0-D3(BJ)": 84.4, "r²SCAN-D4": 80.5, "LC-ωPBE-D3(BJ)": 83.2, "CCSD(T)": 91.9, "ωB97M-V in C-PCM": 88.5}, "energy_without_thermal_terms_by_ωB97M-V_kJ_per_mol": 14.7, "note": "By ωB97M-V, with the thermal terms, it lies under a neighbouring minimum, and so is no barrier from that side.", "centre": "Si2", "centre's_charge": 1.88, "centre's_neighbours": [{"atoms": "Si2–O7", "group": "OH(Si), which leaves", "length_ang": 1.827, "bond_order": 0.46, "charge": -0.89, "hydrogen_bonds_accepted": 0}, {"atoms": "Si2–O1", "group": "OH", "length_ang": 1.637, "bond_order": 0.78, "charge": -0.91, "hydrogen_bonds_accepted": 0, "angle_from_the_leaving_atom": 95}, {"atoms": "Si2–O3", "group": "O(Si)", "length_ang": 1.639, "bond_order": 0.7, "charge": -1.02, "hydrogen_bonds_accepted": 0, "angle_from_the_leaving_atom": 94}, {"atoms": "Si2–O5", "group": "O(Si)", "length_ang": 1.643, "bond_order": 0.68, "charge": -1.01, "hydrogen_bonds_accepted": 0, "angle_from_the_leaving_atom": 89}, {"atoms": "Si2–O10", "group": "OH₂", "length_ang": 1.927, "bond_order": 0.38, "charge": -0.69, "hydrogen_bonds_accepted": 0, "angle_from_the_leaving_atom": 177}], "other_changing_bonds": [{"atoms": "O7–H25", "length_ang": 1.181, "bond_order": 0.44}, {"atoms": "O9–H25", "length_ang": 1.234, "bond_order": 0.39}], "other_imaginary_modes_counted_as_real_per_cm": ["47i"]}, {"point": "intermediate 2", "what": "an adduct", "molecules": "Si₄H₁₃O₅⁺ + 3 H₂O", "free_energy_at_25_C_kJ_per_mol": {"ωB97M-V": 80.4, "PBE0-D3(BJ)": 82.4, "r²SCAN-D4": 82.4, "LC-ωPBE-D3(BJ)": 78.7, "CCSD(T)": 86.9, "ωB97M-V in C-PCM": 83.8}, "energy_without_thermal_terms_by_ωB97M-V_kJ_per_mol": 10.5, "centre": "Si2", "centre's_charge": 1.89, "centre's_neighbours": [{"atoms": "Si2–O7", "group": "OH(Si), which leaves", "length_ang": 1.95, "bond_order": 0.36, "charge": -0.84, "hydrogen_bonds_accepted": 0}, {"atoms": "Si2–O1", "group": "OH", "length_ang": 1.643, "bond_order": 0.76, "charge": -0.9, "hydrogen_bonds_accepted": 0, "angle_from_the_leaving_atom": 90}, {"atoms": "Si2–O3", "group": "O(Si)", "length_ang": 1.631, "bond_order": 0.71, "charge": -1.01, "hydrogen_bonds_accepted": 0, "angle_from_the_leaving_atom": 90}, {"atoms": "Si2–O5", "group": "O(Si)", "length_ang": 1.64, "bond_order": 0.69, "charge": -1.01, "hydrogen_bonds_accepted": 0, "angle_from_the_leaving_atom": 85}, {"atoms": "Si2–O9", "group": "OH₂", "length_ang": 1.805, "bond_order": 0.47, "charge": -0.71, "hydrogen_bonds_accepted": 0, "angle_from_the_leaving_atom": 178}], "imaginary_modes_counted_as_real_per_cm": ["102i"]}, {"point": "saddle 3", "what": "Between the two ends of its descents, Si2–O7 breaks and H23 moves from O9 to O11.", "unstable_mode_per_cm": "459i", "that_mode_mostly_changes": ["O11–H23", "O9–H23"], "free_energy_at_25_C_kJ_per_mol": {"ωB97M-V": 88.2, "PBE0-D3(BJ)": 86.5, "r²SCAN-D4": 83.5, "LC-ωPBE-D3(BJ)": 86.4, "CCSD(T)": 97.1, "ωB97M-V in C-PCM": 91.5}, "energy_without_thermal_terms_by_ωB97M-V_kJ_per_mol": 20.9, "centre": "Si2", "centre's_charge": 1.9, "centre's_neighbours": [{"atoms": "Si2–O7", "group": "OH(Si), which leaves", "length_ang": 2.0, "bond_order": 0.34, "charge": -0.84, "hydrogen_bonds_accepted": 0}, {"atoms": "Si2–O1", "group": "OH", "length_ang": 1.653, "bond_order": 0.73, "charge": -0.86, "hydrogen_bonds_accepted": 1, "angle_from_the_leaving_atom": 87}, {"atoms": "Si2–O3", "group": "O(Si)", "length_ang": 1.632, "bond_order": 0.72, "charge": -1.01, "hydrogen_bonds_accepted": 0, "angle_from_the_leaving_atom": 89}, {"atoms": "Si2–O5", "group": "O(Si)", "length_ang": 1.64, "bond_order": 0.69, "charge": -1.01, "hydrogen_bonds_accepted": 0, "angle_from_the_leaving_atom": 83}, {"atoms": "Si2–O9", "group": "OH₂", "length_ang": 1.77, "bond_order": 0.52, "charge": -0.76, "hydrogen_bonds_accepted": 0, "angle_from_the_leaving_atom": 178}], "other_changing_bonds": [{"atoms": "O9–H23", "length_ang": 1.187, "bond_order": 0.43}, {"atoms": "O11–H23", "length_ang": 1.222, "bond_order": 0.4}], "other_imaginary_modes_counted_as_real_per_cm": ["65i"]}, {"point": "the products' complex", "molecules": "Si₃H₈O₄ + SiH₄O + H₃O⁺ + 2 H₂O", "energy_without_thermal_terms_by_ωB97M-V_kJ_per_mol": -20.9, "centre": "Si2", "centre's_charge": 1.95, "centre's_neighbours": [{"atoms": "Si2–O7", "group": "OH(Si), which leaves", "length_ang": 4.42, "bond_order": 0, "charge": -0.86, "hydrogen_bonds_accepted": 1}, {"atoms": "Si2–O1", "group": "OH", "length_ang": 1.622, "bond_order": 0.79, "charge": -0.92, "hydrogen_bonds_accepted": 0}, {"atoms": "Si2–O3", "group": "O(Si)", "length_ang": 1.613, "bond_order": 0.75, "charge": -1.01, "hydrogen_bonds_accepted": 0}, {"atoms": "Si2–O5", "group": "O(Si)", "length_ang": 1.618, "bond_order": 0.73, "charge": -1.01, "hydrogen_bonds_accepted": 0}, {"atoms": "Si2–O10", "group": "OH", "length_ang": 1.654, "bond_order": 0.69, "charge": -0.86, "hydrogen_bonds_accepted": 1}]}], "barrier": {"range_over_the_methods_kJ_per_mol": 12.1, "that_range_as_percent_of_ωB97M-V's_barrier": 14, "by_ωB97M-V_it_runs": "from the separate reactants to saddle 3", "its_parts_by_ωB97M-V_kJ_per_mol": {"energy_in_a_vacuum": -27.5, "the_continuum": 48.4, "zero_point_energy": 4.8, "thermal_enthalpy": -5.3, "minus_T_times_entropy": 67.7}, "the_same_rise_by_the_structures'_B3LYP-D4_kJ_per_mol": 96.2}, "rates": [{"celsius": 25, "barrier_by_ωB97M-V_kJ_per_mol": 88.2, "log10_of_the_rate_per_second_with_1_mol_per_L_of_etchant": {"ωB97M-V": -2.7, "PBE0-D3(BJ)": -3.1, "r²SCAN-D4": -2.1, "LC-ωPBE-D3(BJ)": -3.1, "CCSD(T)": -4.2, "ωB97M-V in C-PCM": -3.9}, "log10_of_the_dilute_rate_constant_from_the_separate_reactants_by_ωB97M-V_L_per_mol_s": -2.7}, {"celsius": 80, "barrier_by_ωB97M-V_kJ_per_mol": 100.0, "log10_of_the_rate_per_second_with_1_mol_per_L_of_etchant": {"ωB97M-V": -1.9, "PBE0-D3(BJ)": -2.3, "r²SCAN-D4": -1.5, "LC-ωPBE-D3(BJ)": -2.3, "CCSD(T)": -3.2, "ωB97M-V in C-PCM": -2.9}}, {"celsius": 160, "barrier_by_ωB97M-V_kJ_per_mol": 116.9, "log10_of_the_rate_per_second_with_1_mol_per_L_of_etchant": {"ωB97M-V": -1.1, "PBE0-D3(BJ)": -1.4, "r²SCAN-D4": -0.8, "LC-ωPBE-D3(BJ)": -1.4, "CCSD(T)": -2.2, "ωB97M-V in C-PCM": -2.0}}], "net_reaction": {"about": "That bond's reaction with the neutral reagent, between separate molecules in the continuum with no explicit water, each at 1 mol/L but for water, which is pure. Against eight measured equilibria, ωB97M-V's net reactions are 28 kJ/mol (109%) too favourable for the four in which HF replaces a borate's OH, and 6 (47%) off on average for the rest.", "smiles": "O + O[Si](O[SiH3])(O[SiH3])O[SiH3] >> O[SiH3] + O[Si](O)(O[SiH3])O[SiH3]", "free_energy_at_25_C_kJ_per_mol": {"ωB97M-V": 3.9, "PBE0-D3(BJ)": 5.3, "r²SCAN-D4": 3.0, "LC-ωPBE-D3(BJ)": 7.3, "CCSD(T)": 6.0, "ωB97M-V in C-PCM": 4.2}, "energy_without_thermal_terms_by_ωB97M-V_kJ_per_mol": 19.4}, "other_saddles_or_held_points": {"about": "These are the structures' own B3LYP-D4 energies, with no thermal terms, above the reactants' complex. None is on the paths above.", "list": [{"between": ["the reactants' complex", "intermediate 2"], "is_a_saddle": true, "energy_kJ_per_mol": 72.1, "changing_bonds_ang": ["Si–O 1.95", "O–H 1.17", "O–H 1.25"]}, {"between": ["the products' complex", "an adduct"], "is_a_saddle": true, "energy_kJ_per_mol": 73.0, "changing_bonds_ang": ["Si–O 2.20"]}, {"between": ["intermediate 2", "an adduct"], "is_a_saddle": true, "energy_kJ_per_mol": 80.1, "changing_bonds_ang": ["O–H 1.25", "O–H 1.17"]}, {"between": ["the reactants' complex", "the products' complex"], "is_a_saddle": true, "energy_kJ_per_mol": 92.9, "changing_bonds_ang": ["Si–O 2.40", "O–H 1.11", "O–H 1.32"]}]}, "starts_in_the_search": 9365, "doubts": ["Some of these results are doubtful; see the notes after them."], "series": ["Si–OSiH₃, with OH or OSiH₃ on the centre, in which what changes is the number of OSiH₃ groups on the centre", "Si(OSiH₃)₂R–OSiH₃, in which what changes is the group R on the centre", "Si(OH)–OSiH₃, with OSiH₃ or NHSiH₃ on the centre, in which what changes is the number of NHSiH₃ groups on the centre", "M(OSiH₃)₂(OH)–OSiH₃, in which what changes is the element M", "Si(OSiH₃)₂(OH)–OSiH₃ with each etchant"], "structures_ang": {"the separate cluster": ["O -2.136 1.673 -0.412", "Si -0.853 0.694 -0.181", "O -0.679 -0.334 -1.424", "Si -0.400 -1.881 -1.924", "O -1.164 -0.119 1.180", "Si -0.639 -0.753 2.608", "O 0.509 1.562 -0.025", "Si 2.131 1.660 -0.311", "H -2.162 2.243 -1.194", "H -0.120 -2.741 -0.749", "H 0.766 -1.879 -2.837", "H -1.598 -2.378 -2.639", "H -0.802 -2.225 2.562", "H 0.788 -0.408 2.813", "H -1.459 -0.191 3.706", "H 2.403 2.894 -1.083", "H 2.575 0.473 -1.080", "H 2.839 1.712 0.989"], "the reactants' complex": ["O -0.579 1.634 -0.840", "Si 0.584 0.549 -0.573", "O 0.105 -0.929 -1.089", "Si 0.741 -2.471 -1.154", "O 1.913 1.005 -1.365", "Si 3.172 0.781 -2.405", "O 0.938 0.416 1.023", "Si 2.124 0.979 2.055", "O -2.487 2.174 1.031", "O -0.949 -1.308 2.297", "O -2.723 -1.094 -1.336", "O -3.018 -0.396 1.107", "H -1.263 1.837 -0.156", "H 0.227 -3.244 -0.001", "H 2.218 -2.382 -1.095", "H 0.302 -3.082 -2.425", "H 4.390 0.469 -1.623", "H 2.859 -0.340 -3.323", "H 3.367 2.031 -3.173", "H 3.427 0.392 1.670", "H 1.738 0.545 3.414", "H 2.187 2.456 1.974", "H -3.206 2.757 0.735", "H -2.161 2.560 1.861", "H -1.759 -0.967 -1.450", "H -0.220 -0.777 1.913", "H -0.751 -2.227 2.052", "H -2.881 0.603 1.127", "H -3.143 -0.483 -1.963", "H -2.205 -0.807 1.595", "H -2.947 -0.677 0.117"], "saddle 1": ["O -0.472 -0.548 1.394", "Si 0.490 -0.633 0.024", "O 1.289 0.738 -0.366", "Si 2.814 1.327 -0.131", "O 0.018 -1.622 -1.180", "Si -0.775 -1.655 -2.626", "O 1.727 -1.550 0.676", "Si 2.559 -2.898 0.243", "O -3.637 -0.123 0.202", "O -0.913 3.211 0.382", "O -1.209 0.615 -0.763", "O -1.394 1.630 2.315", "H -1.194 2.342 1.592", "H 3.817 0.456 -0.789", "H 2.851 2.678 -0.738", "H 3.114 1.422 1.317", "H -2.242 -1.607 -2.427", "H -0.341 -0.537 -3.495", "H -0.416 -2.942 -3.268", "H 3.110 -2.765 -1.130", "H 3.677 -3.063 1.202", "H 1.689 -4.100 0.297", "H -4.200 -0.519 -0.483", "H -0.140 -1.096 2.125", "H -3.522 -0.829 0.858", "H -1.027 0.726 1.962", "H -1.540 3.942 0.255", "H -2.103 0.356 -0.424", "H -1.099 1.558 -0.533", "H -0.902 1.867 3.123", "H -0.029 3.615 0.384"], "intermediate 1": ["O -0.370 -0.380 1.505", "Si 0.440 -0.429 0.017", "O 1.362 0.868 -0.420", "Si 2.977 1.192 -0.303", "O -0.051 -1.529 -1.105", "Si -0.721 -1.683 -2.598", "O 1.720 -1.376 0.632", "Si 2.365 -2.819 0.205", "O -3.461 -0.221 -0.032", "O -1.105 3.210 0.514", "O -1.054 0.687 -0.607", "O -1.595 1.592 2.449", "H -1.422 2.334 1.766", "H 3.783 0.186 -1.035", "H 3.186 2.523 -0.920", "H 3.411 1.239 1.114", "H -2.198 -1.568 -2.525", "H -0.191 -0.645 -3.516", "H -0.361 -3.026 -3.108", "H 2.795 -2.834 -1.217", "H 3.556 -3.050 1.061", "H 1.406 -3.933 0.419", "H -3.761 -0.810 -0.743", "H 0.082 -0.894 2.194", "H -3.435 -0.783 0.759", "H -1.088 0.741 2.091", "H -1.797 3.841 0.253", "H -1.974 0.351 -0.385", "H -1.023 1.634 -0.335", "H -1.197 1.858 3.298", "H -0.282 3.724 0.573"], "saddle 2": ["O -0.592 1.256 -0.832", "Si 0.058 -0.210 -0.502", "O 1.585 -0.546 -0.995", "Si 3.086 -0.840 -0.379", "O -0.875 -1.415 0.111", "Si -1.503 -2.901 -0.237", "O 0.574 0.222 1.197", "Si 0.134 -0.634 2.584", "O 1.671 2.340 1.567", "O -0.500 -0.763 -2.262", "O -2.947 -0.197 -2.910", "O -0.510 3.580 0.745", "H -3.255 0.596 -2.442", "H 3.009 -1.839 0.713", "H 3.681 0.415 0.142", "H 3.920 -1.365 -1.483", "H -0.479 -3.753 -0.885", "H -1.920 -3.504 1.049", "H -2.678 -2.764 -1.130", "H 0.583 -2.037 2.486", "H 0.858 0.052 3.678", "H -1.322 -0.550 2.818", "H 2.432 2.458 0.974", "H 0.963 2.983 1.275", "H 1.150 1.240 1.367", "H -0.581 1.977 -0.168", "H -1.447 -0.518 -2.536", "H 0.093 -0.500 -2.986", "H -3.519 -0.914 -2.587", "H -1.162 3.756 1.443", "H -0.507 4.374 0.186"], "intermediate 2": ["O -1.193 1.752 0.573", "Si -0.396 0.425 0.020", "O -0.036 0.235 -1.560", "Si 1.193 -0.115 -2.599", "O 0.205 -0.679 1.072", "Si -0.005 -2.165 1.756", "O 1.300 1.348 0.297", "Si 2.533 0.840 1.344", "O -1.990 -0.388 -0.222", "O -3.710 -0.544 1.698", "O 1.543 3.499 -1.049", "O -2.089 -2.515 -1.687", "H -0.653 2.468 0.937", "H 0.602 -0.761 -3.792", "H 2.159 -1.034 -1.951", "H 1.888 1.132 -2.999", "H -1.199 -2.153 2.635", "H 1.208 -2.456 2.552", "H -0.178 -3.188 0.697", "H 2.030 0.796 2.730", "H 3.054 -0.469 0.908", "H 3.576 1.881 1.207", "H 1.433 2.226 -0.224", "H -2.669 -0.437 0.532", "H -2.039 -1.216 -0.809", "H -3.285 -0.906 2.494", "H -4.052 0.323 1.969", "H 2.039 4.195 -0.588", "H 2.041 3.329 -1.866", "H -1.956 -2.321 -2.629", "H -1.354 -3.102 -1.446"], "saddle 3": ["O -1.005 1.183 0.392", "Si 0.318 0.275 -0.006", "O 1.314 0.704 -1.225", "Si 1.852 0.234 -2.712", "O 0.472 -1.229 0.630", "Si 1.294 -2.058 1.798", "O -0.837 -0.661 -1.344", "Si -1.200 -2.315 -1.313", "O 1.295 1.119 1.205", "O -1.687 2.297 2.841", "O 0.728 1.582 3.499", "O -1.987 0.893 -3.025", "H -1.840 0.941 -0.035", "H 2.034 -1.237 -2.748", "H 3.149 0.908 -2.944", "H 0.885 0.639 -3.759", "H 0.939 -1.537 3.140", "H 2.755 -1.925 1.584", "H 0.891 -3.477 1.682", "H -2.092 -2.516 -2.478", "H 0.035 -3.104 -1.475", "H -1.910 -2.660 -0.066", "H 1.043 1.325 2.346", "H 2.230 1.274 1.002", "H 0.707 0.755 4.011", "H -1.815 3.256 2.777", "H -1.520 1.990 1.919", "H -1.313 -0.076 -2.037", "H -0.229 1.896 3.409", "H -1.582 0.833 -3.906", "H -2.926 0.690 -3.163"], "the products' complex": ["O 2.038 1.920 0.161", "Si 0.732 1.278 -0.555", "O 0.780 1.717 -2.106", "Si 0.386 1.427 -3.683", "O 0.651 -0.330 -0.394", "Si 1.426 -1.759 -0.105", "O -2.483 -1.713 -0.048", "Si -2.244 -1.563 -1.700", "O 0.116 -0.691 3.086", "O -0.671 1.796 0.151", "O -1.856 0.090 1.726", "O 2.138 1.161 2.769", "H 2.153 1.712 1.122", "H 0.348 -0.034 -3.926", "H 1.419 2.060 -4.532", "H -0.941 2.018 -3.972", "H 2.529 -1.539 0.860", "H 0.446 -2.716 0.446", "H 1.976 -2.277 -1.380", "H -1.027 -2.292 -2.122", "H -2.106 -0.114 -1.936", "H -3.420 -2.106 -2.419", "H -2.682 -2.586 0.328", "H -0.073 -0.773 4.034", "H 0.845 -0.026 3.012", "H -0.849 2.745 0.239", "H -1.468 0.823 1.151", "H -2.115 -0.647 1.083", "H -1.064 -0.254 2.319", "H 2.994 0.768 3.009", "H 2.025 1.905 3.383"]}, "notes_on_the_results": {"doubts": ["For intermediate 2: a further imaginary mode of 102i cm⁻¹ remained, though it was pushed along that mode and relaxed again."]}, "run_times": ["search by a learned potential (OrbMol-v2) plus a model of solvation (31 atoms): 889 s on 32 vCPUs (AMD EPYC).", "convergence of saddles, with the descents to their ends, by B3LYP-D4 in C-PCM water, in PySCF, 9 runs (31 atoms): 520 to 1,289 s each on 16 vCPUs (AMD EPYC).", "relaxation of the lowest candidates by B3LYP-D4 in C-PCM water, in PySCF, 6 runs (31 atoms): 62 to 700 s each on 16 vCPUs (AMD EPYC, Intel Xeon).", "vibrations by B3LYP-D4 in C-PCM water, in PySCF, 7 runs (31 atoms): 756 to 928 s each on 32 vCPUs (AMD EPYC, Intel Xeon).", "search by a learned potential (OrbMol-v2) plus a model of solvation, 3 runs (13 to 18 atoms): 133 to 310 s each on 16 vCPUs (AMD EPYC).", "relaxation of the lowest candidates by B3LYP-D4 in C-PCM water, in PySCF (18 atoms): 395 s on 8 vCPUs (AMD EPYC).", "vibrations by B3LYP-D4 in C-PCM water, in PySCF, 2 runs (15 to 18 atoms): 145 to 315 s each on 16 vCPUs (AMD EPYC).", "relaxation of the lowest candidates by B3LYP-D4 in C-PCM water, in PySCF, 4 runs (3 to 15 atoms): 17 to 315 s each on 4 vCPUs (AMD EPYC, Intel Xeon).", "vibrations by B3LYP-D4 in C-PCM water, in PySCF, 3 runs (3 to 13 atoms): 7 to 149 s each on 4 vCPUs (AMD EPYC, Intel Xeon).", "search by a learned potential (OrbMol-v2) plus a model of solvation, 2 runs (3 to 6 atoms): 10 to 18 s each on 4 vCPUs (AMD EPYC).", "def2-TZVPD single points in PySCF, in four functionals in SMD water, and in ωB97M-V also in C-PCM and a vacuum, 7 runs (31 atoms): 575 to 720 s each on 8 vCPUs (AMD EPYC).", "def2-TZVPD single points in PySCF, in four functionals in SMD water, and in ωB97M-V also in C-PCM and a vacuum, 5 runs (3 to 18 atoms): 18 to 286 s each on 4 vCPUs (AMD EPYC)."]}